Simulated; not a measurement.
{"material": "ZrSi on CdS(0001)", "family": "semiconductors under one contact", "design": {"semiconductor": "CdS", "face": "(0001)", "contact": "ZrSi"}, "name": "ZrSi on CdS(0001)", "semiconductor": "CdS", "semiconductor_face": "(0001)", "contact": "ZrSi", "contact_structure": "FeB type", "contact_space_group": "Pnma", "spin": "none, so any magnetic order is left out", "terminating_element": null, "segregated_element": null, "method": "Periodic cells of alternating semiconductor and contact, each with two interfaces and its own orientation of the contact, which takes the strain. The learned potential PET-MAD chose each cell's endings and arrangement. Our DFT code then relaxed all but the semiconductor's middle in r²SCAN (PAW, 480 eV). A barrier joins r²SCAN's Fermi level to the bulk's HSE06 band edges through the electrostatic potential in that middle, with spin–orbit coupling in the valence edge. It is the named face's, and the interface energy is the mean of that face's and the opposite one's. The interface energy is against the bulk semiconductor and the strained contact, whose strain energy is the learned potential's, at the chemical potentials given, which are in the middle of any range that is left free, and against the pure element for any added atoms. That with no reservoir has each cell at the potentials that favour it least, of those that the two crystals allow. A relaxation has settled once its forces are under 0.12 eV/Å and the next step promises under 0.03 eV, or once they are under 0.35 eV/Å and two steps have gained under 0.03 eV.", "check_against_measurements": {"summary": "The calculated electron barriers were compared with 84 published values, for cleanly laid metals and a few silicides on 16 semiconductors, and their difference between two semiconductors under one contact was 0.42 eV off (root mean square), or 0.38 eV without two partly finished cases. Diamond, SiC, GaN and ZnO were then set aside, as their barriers had been 0.6 to 1.2 eV off in separate checks of changing the contact, and on the other eleven it was 0.30 eV off, against 0.58 eV for predicting none, with barriers that were 0.16 eV too low on average, and nearly 0.4 eV on ZnS, ZnTe and CdTe. The difference between two contacts on one III–V crystal was worse than predicting none, and so was that between two nitrides or other such compounds on Si or Ge. On Ge, counting a later comparison, six of the seven contacts that were calculated under 0.35 eV measure 0.49 to 0.60. The ordered alloys, InAs, GaSb, AlSb, AlP, BP, BAs, BeTe, CdSe, the polar faces of CdS, compound contacts on any of these but Si and Ge, hole barriers, interface energies and the effect of changing the face are unchecked.", "properties": {"electron barrier": {"bar": "missed, with an error in a change of 0.42 eV, against a bar of 0.40 and 1.50 for predicting no change, once two partly finished cases are counted", "least_change_taken_as_resolved": "0.45 eV"}}, "failed": {"a barrier's change between two contacts on one III–V crystal": "an error in a change of 0.22 eV, against a bar of 0.40 and 0.17 for predicting no change", "a barrier's change between two nitrides or other such compounds on Si or Ge": "an error in a change of 0.36 eV, against a bar of 0.40 and 0.26 for predicting no change"}}, "notes": ["on this polar face the barrier is rough, as the potential's slope in the semiconductor's middle is followed in a straight line to the face", "every interface is clean and at 0 K; the search lets the outer 3 to 4 Å of each crystal mix, which for a reactive metal can take up most or all of the contact, as that may be only 11 Å thick", "the search is short and can miss the lowest arrangement, and the barriers have no image lowering or band bending", "the k-mesh is shifted to leave out the zone's centre, so states at a band's very edge aren't sampled; a negative barrier means that the Fermi level lies in the band, and its size is rough", "VASP supplied the band edges' small steps from the k-mesh to the true extrema, and the spin–orbit shift", "the search could add or remove outer atoms, so the element that meets the contact needn't be the one that usually ends this face"], "caution": "Some of these results are doubtful; see the notes after them.", "electron_barrier_eV": -0.05, "hole_barrier_eV": 2.21, "hse06_band_gap_eV": 2.16, "interface_energy_J_per_m2": -0.47, "interface_energy_with_no_reservoir_J_per_m2": 0.97, "values_are": "means over the cells", "cells_without_a_result": 0, "barrier_standard_error_eV": 0.58, "barrier_standard_error_is": "from these cells' scatter", "chemical_potentials_against_the_elements_eV": {"Cd": -0.81, "S": -0.81, "Zr": -0.99, "Si": -0.99}, "cells": [{"contact_face": "(100)", "contact_strains_percent": [-1.9, -4.8], "area_angstrom2": 75.3, "formula": "Cd35S42Si32Zr41", "electron_barrier_eV": -0.63, "hole_barrier_eV": 2.79, "interface_energy_J_per_m2": -0.57, "rough_electron_barrier_at_the_opposite_face_eV": 0.34, "depth_of_the_deepest_atom_whose_bonding_differs_from_the_bulks_angstrom": 4.2, "k_mesh": [4, 4, 1], "largest_force_eV_per_angstrom": 0.064, "relaxation_settled": true, "thickest_mixed_layer_angstrom": 1.0, "contact_atoms": 73, "contact_atoms_over_3.6_angstrom_from_the_semiconductors": 51, "structure_from_the_learned_potential": {"lattice_angstrom": [[0.0, 7.223, 0.0], [-10.426, -3.612, 0.0], [-3.176, -1.655, 42.417]], "species": ["Si", "Si", "Si", "Si", "Si", "Si", "Si", "Si", "Zr", "Zr", "Zr", "Zr", "Zr", "Zr", "Zr", "Zr", "S", "S", "S", "S", "S", "S", "Cd", "Cd", "Cd", "Cd", "Cd", "S", "S", "S", "S", "S", "Cd", "Cd", "Cd", "Cd", "Cd", "S", "S", "S", "S", "S", "Cd", "Cd", "Cd", "Cd", "Cd", "S", "S", "S", "S", "S", "Cd", "Cd", "Cd", "Cd", "Cd", "S", "S", "S", "S", "S", "Cd", "Cd", "Cd", "Cd", "Cd", "S", "S", "S", "S", "S", "Cd", "Cd", "Cd", "Cd", "Cd", "S", "S", "S", "S", "S", "Cd", "Cd", "Cd", "Cd", "Cd", "Zr", "S", "S", "S", "S", "S", "S", "Zr", "Zr", "Zr", "Zr", "Zr", "Zr", "Zr", "Zr", "Si", "Si", "Si", "Si", "Si", "Si", "Si", "Si", "Zr", "Zr", "Zr", "Zr", "Zr", "Zr", "Zr", "Zr", "Si", "Si", "Si", "Si", "Si", "Si", "Si", "Si", "Zr", "Zr", "Zr", "Zr", "Zr", "Zr", "Zr", "Zr", "Si", "Si", "Si", "Si", "Si", "Si", "Si", "Si", "Zr", "Zr", "Zr", "Zr", "Zr", "Zr", "Zr", "Zr"], "cartesian_positions_angstrom": [[-8.115, 2.505, -16.92], [-2.902, 2.496, -16.919], [-2.909, 6.103, -16.918], [-8.127, -1.111, -16.917], [-6.722, 0.684, -16.233], [-1.506, 0.683, -16.228], [-1.511, 4.311, -16.219], [-6.726, 4.314, -16.213], [-4.214, 0.685, -15.416], [-4.219, 4.291, -15.396], [-9.436, 0.717, -15.395], [-9.423, -2.919, -15.388], [-6.835, 2.458, -14.223], [-1.636, 2.469, -14.209], [-6.829, -1.082, -14.167], [-1.627, 6.135, -14.159], [-9.496, -1.076, -13.608], [-4.251, 2.501, -13.556], [-4.253, -1.152, -13.55], [-9.463, 2.524, -13.505], [-1.758, 0.727, -12.242], [-6.702, 0.76, -12.202], [-1.775, 4.141, -11.632], [-6.701, 3.988, -11.595], [-4.221, 0.489, -11.367], [-9.872, -3.133, -11.131], [-8.336, -0.829, -11.053], [-2.101, 3.617, -9.067], [-6.219, 3.645, -9.034], [-4.19, 0.02, -8.909], [-8.402, 0.022, -8.708], [-0.014, 7.161, -8.727], [-4.164, 2.451, -8.058], [-2.137, 5.954, -8.044], [-6.274, -1.215, -8.032], [-8.251, 2.474, -8.03], [-0.107, 2.392, -8.021], [-10.426, -1.204, -5.5], [-6.256, -1.204, -5.5], [-8.341, 2.408, -5.5], [-2.085, 6.019, -5.5], [-4.17, 2.408, -5.5], [-8.341, 0.0, -4.666], [-4.17, 0.0, -4.666], [-6.256, 3.612, -4.666], [0.0, 0.0, -4.666], [-2.085, 3.612, -4.666], [-8.341, 0.0, -2.112], [-4.17, 0.0, -2.112], [-6.256, 3.612, -2.112], [0.0, 0.0, -2.112], [-2.085, 3.612, -2.112], [-10.426, -1.204, -1.277], [-6.256, -1.204, -1.277], [-8.341, 2.408, -1.277], [-2.085, 6.019, -1.277], [-4.17, 2.408, -1.277], [-10.426, -1.204, 1.277], [-6.256, -1.204, 1.277], [-8.341, 2.408, 1.277], [-2.085, 6.019, 1.277], [-4.17, 2.408, 1.277], [-8.341, 0.0, 2.112], [-4.17, 0.0, 2.112], [-6.256, 3.612, 2.112], [0.0, 0.0, 2.112], [-2.085, 3.612, 2.112], [-8.341, 0.0, 4.666], [-4.17, 0.0, 4.666], [-6.256, 3.612, 4.666], [0.0, 0.0, 4.666], [-2.085, 3.612, 4.666], [-10.426, -1.204, 5.5], [-6.256, -1.204, 5.5], [-8.341, 2.408, 5.5], [-2.085, 6.019, 5.5], [-4.17, 2.408, 5.5], [-8.281, 2.564, 8.024], [-2.168, 6.066, 8.052], [-6.144, -1.308, 8.108], [-10.358, -1.133, 8.135], [-4.223, 2.316, 8.178], [-8.085, 0.15, 8.526], [-2.197, 3.648, 8.709], [-0.032, 7.116, 8.822], [-6.219, 3.577, 9.263], [-4.195, -0.054, 9.195], [-10.021, -0.998, 10.795], [-8.267, 4.433, 11.146], [-1.248, 4.486, 11.17], [-8.31, 0.838, 11.196], [-1.23, 0.747, 11.184], [-4.746, -0.905, 11.748], [-4.777, 2.676, 11.8], [-7.26, 2.646, 12.664], [-2.258, 2.644, 12.692], [-7.243, -0.971, 12.693], [-2.241, 6.246, 12.72], [-9.985, -2.782, 13.405], [-9.99, 0.825, 13.422], [-4.755, 4.46, 13.707], [-4.761, 0.849, 13.711], [-2.044, 0.843, 14.657], [-7.255, 4.446, 14.649], [-2.044, 4.444, 14.661], [-7.258, 0.842, 14.649], [-8.754, 2.643, 15.093], [-8.747, -0.971, 15.108], [-3.495, -0.962, 15.275], [-3.496, 2.649, 15.275], [-0.786, 2.643, 16.192], [-6.042, 2.647, 16.233], [-0.79, 6.257, 16.187], [-6.042, -0.965, 16.232], [-8.64, -2.774, 17.211], [-3.42, 0.842, 17.279], [-8.641, 0.84, 17.21], [-3.42, 4.453, 17.278], [-0.894, 0.84, 18.243], [-6.127, 0.841, 18.265], [-0.895, 4.452, 18.242], [-6.126, 4.453, 18.265], [-9.881, -0.966, 18.835], [-4.683, 2.647, 18.862], [-9.881, 2.646, 18.834], [-4.683, -0.964, 18.861], [-2.15, 2.647, 19.85], [-7.374, 2.646, 19.854], [-2.15, 6.258, 19.85], [-7.374, -0.966, 19.854], [-9.973, -2.771, 20.878], [-4.763, 0.841, 20.891], [-9.974, 0.841, 20.877], [-4.763, 4.453, 20.891], [-2.067, 0.844, 21.887], [-7.283, 0.841, 21.892], [-2.066, 4.455, 21.888], [-7.284, 4.453, 21.89], [-8.721, -0.964, 22.487], [-3.505, 2.649, 22.487], [-8.721, 2.646, 22.486], [-3.504, -0.962, 22.487], [-0.809, 2.65, 23.482], [-6.022, 2.648, 23.481], [-0.809, 6.264, 23.48], [-6.021, -0.966, 23.482], [-8.637, -2.773, 24.531], [-3.424, 0.846, 24.532], [-8.637, 0.844, 24.538], [-3.42, 4.454, 24.531]]}, "structure_relaxed_in_r2scan": {"lattice_angstrom": [[0.0, 7.223, 0.0], [-10.426, -3.612, 0.0], [-3.178, -1.654, 42.405]], "species": ["Si", "Si", "Si", "Si", "Si", "Si", "Si", "Si", "Zr", "Zr", "Zr", "Zr", "Zr", "Zr", "Zr", "Zr", "S", "S", "S", "S", "S", "S", "Cd", "Cd", "Cd", "Cd", "Cd", "S", "S", "S", "S", "S", "Cd", "Cd", "Cd", "Cd", "Cd", "S", "S", "S", "S", "S", "Cd", "Cd", "Cd", "Cd", "Cd", "S", "S", "S", "S", "S", "Cd", "Cd", "Cd", "Cd", "Cd", "S", "S", "S", "S", "S", "Cd", "Cd", "Cd", "Cd", "Cd", "S", "S", "S", "S", "S", "Cd", "Cd", "Cd", "Cd", "Cd", "S", "S", "S", "S", "S", "Cd", "Cd", "Cd", "Cd", "Cd", "Zr", "S", "S", "S", "S", "S", "S", "Zr", "Zr", "Zr", "Zr", "Zr", "Zr", "Zr", "Zr", "Si", "Si", "Si", "Si", "Si", "Si", "Si", "Si", "Zr", "Zr", "Zr", "Zr", "Zr", "Zr", "Zr", "Zr", "Si", "Si", "Si", "Si", "Si", "Si", "Si", "Si", "Zr", "Zr", "Zr", "Zr", "Zr", "Zr", "Zr", "Zr", "Si", "Si", "Si", "Si", "Si", "Si", "Si", "Si", "Zr", "Zr", "Zr", "Zr", "Zr", "Zr", "Zr", "Zr"], "cartesian_positions_angstrom": [[-8.112, 2.507, -16.94], [-2.894, 2.492, -16.949], [-2.899, 6.105, -16.948], [-8.122, -1.111, -16.939], [-6.715, 0.684, -16.238], [-1.492, 0.676, -16.229], [-1.509, 4.302, -16.221], [-6.716, 4.311, -16.216], [-4.196, 0.691, -15.447], [-4.189, 4.295, -15.449], [-9.419, 0.719, -15.429], [-9.4, -2.908, -15.398], [-6.822, 2.442, -14.228], [-1.641, 2.448, -14.221], [-6.818, -1.067, -14.184], [-1.634, 6.137, -14.169], [-9.48, -1.064, -13.636], [-4.237, 2.507, -13.613], [-4.238, -1.15, -13.608], [-9.441, 2.534, -13.535], [-1.77, 0.732, -12.193], [-6.695, 0.758, -12.149], [-1.789, 4.146, -11.648], [-6.716, 3.984, -11.654], [-4.229, 0.478, -11.412], [-9.879, -3.126, -11.139], [-8.332, -0.867, -11.05], [-2.107, 3.611, -9.062], [-6.215, 3.648, -9.038], [-4.195, 0.014, -8.911], [-8.392, 0.046, -8.672], [-0.032, 7.165, -8.693], [-4.172, 2.444, -8.079], [-2.143, 5.947, -8.063], [-6.277, -1.218, -8.053], [-8.252, 2.499, -8.05], [-0.092, 2.406, -8.045], [-10.426, -1.204, -5.5], [-6.256, -1.204, -5.5], [-8.341, 2.408, -5.5], [-2.085, 6.019, -5.5], [-4.17, 2.408, -5.5], [-8.341, 0.0, -4.666], [-4.17, 0.0, -4.666], [-6.256, 3.612, -4.666], [0.0, 0.0, -4.666], [-2.085, 3.612, -4.666], [-8.341, 0.0, -2.112], [-4.17, 0.0, -2.112], [-6.256, 3.612, -2.112], [0.0, 0.0, -2.112], [-2.085, 3.612, -2.112], [-10.426, -1.204, -1.277], [-6.256, -1.204, -1.277], [-8.341, 2.408, -1.277], [-2.085, 6.019, -1.277], [-4.17, 2.408, -1.277], [-10.426, -1.204, 1.277], [-6.256, -1.204, 1.277], [-8.341, 2.408, 1.277], [-2.085, 6.019, 1.277], [-4.17, 2.408, 1.277], [-8.341, 0.0, 2.112], [-4.17, 0.0, 2.112], [-6.256, 3.612, 2.112], [0.0, 0.0, 2.112], [-2.085, 3.612, 2.112], [-8.341, 0.0, 4.666], [-4.17, 0.0, 4.666], [-6.256, 3.612, 4.666], [0.0, 0.0, 4.666], [-2.085, 3.612, 4.666], [-10.426, -1.204, 5.5], [-6.256, -1.204, 5.5], [-8.341, 2.408, 5.5], [-2.085, 6.019, 5.5], [-4.17, 2.408, 5.5], [-8.299, 2.548, 8.008], [-2.179, 6.064, 8.036], [-6.144, -1.336, 8.096], [-10.374, -1.145, 8.095], [-4.238, 2.32, 8.171], [-8.086, 0.126, 8.545], [-2.193, 3.638, 8.739], [-0.038, 7.109, 8.879], [-6.255, 3.55, 9.337], [-4.205, -0.057, 9.225], [-10.013, -0.984, 10.781], [-8.267, 4.46, 11.149], [-1.236, 4.497, 11.166], [-8.3, 0.845, 11.194], [-1.195, 0.741, 11.182], [-4.749, -0.908, 11.757], [-4.751, 2.67, 11.828], [-7.242, 2.657, 12.644], [-2.259, 2.649, 12.696], [-7.236, -0.966, 12.707], [-2.25, 6.251, 12.721], [-9.987, -2.752, 13.397], [-9.986, 0.816, 13.414], [-4.747, 4.456, 13.735], [-4.751, 0.856, 13.737], [-2.043, 0.846, 14.646], [-7.279, 4.45, 14.655], [-2.042, 4.446, 14.649], [-7.279, 0.846, 14.65], [-8.785, 2.649, 15.076], [-8.776, -0.966, 15.118], [-3.496, -0.96, 15.286], [-3.497, 2.654, 15.291], [-0.805, 2.642, 16.208], [-6.044, 2.646, 16.228], [-0.807, 6.254, 16.194], [-6.051, -0.964, 16.227], [-8.645, -2.772, 17.211], [-3.422, 0.845, 17.284], [-8.644, 0.848, 17.209], [-3.421, 4.456, 17.286], [-0.892, 0.837, 18.237], [-6.131, 0.842, 18.253], [-0.893, 4.455, 18.236], [-6.131, 4.455, 18.252], [-9.864, -0.964, 18.832], [-4.671, 2.647, 18.861], [-9.864, 2.646, 18.836], [-4.673, -0.965, 18.859], [-2.13, 2.647, 19.836], [-7.361, 2.65, 19.846], [-2.133, 6.258, 19.835], [-7.363, -0.962, 19.847], [-9.961, -2.77, 20.868], [-4.751, 0.843, 20.877], [-9.962, 0.842, 20.871], [-4.747, 4.452, 20.876], [-2.056, 0.842, 21.866], [-7.272, 0.841, 21.868], [-2.054, 4.452, 21.868], [-7.269, 4.451, 21.869], [-8.729, -0.965, 22.48], [-3.51, 2.648, 22.487], [-8.727, 2.648, 22.482], [-3.508, -0.964, 22.482], [-0.818, 2.651, 23.451], [-6.032, 2.648, 23.45], [-0.818, 6.265, 23.446], [-6.032, -0.964, 23.443], [-8.636, -2.774, 24.519], [-3.422, 0.84, 24.519], [-8.637, 0.839, 24.52], [-3.42, 4.453, 24.52]]}}, {"contact_face": "(011)", "contact_strains_percent": [3.1, -4.2], "area_angstrom2": 90.4, "formula": "Cd42S51Si32Zr40", "electron_barrier_eV": 0.53, "hole_barrier_eV": 1.63, "interface_energy_J_per_m2": -0.38, "rough_electron_barrier_at_the_opposite_face_eV": -0.08, "k_mesh": [4, 2, 1], "largest_force_eV_per_angstrom": 0.076, "relaxation_settled": true, "thickest_mixed_layer_angstrom": 0.0, "contact_atoms": 72, "contact_atoms_over_3.6_angstrom_from_the_semiconductors": 49, "structure_from_the_learned_potential": {"lattice_angstrom": [[0.0, 7.223, 0.0], [-12.511, 0.0, 0.0], [-1.527, 1.606, 39.582]], "species": ["Zr", "Zr", "Zr", "Zr", "Si", "Si", "Si", "Si", "Si", "Si", "Si", "Si", "Zr", "Zr", "Zr", "Zr", "Zr", "Zr", "Zr", "Zr", "S", "S", "S", "S", "S", "S", "S", "Cd", "Cd", "Cd", "Cd", "Cd", "Cd", "S", "S", "S", "S", "S", "S", "Cd", "Cd", "Cd", "Cd", "Cd", "Cd", "S", "S", "S", "S", "S", "S", "Cd", "Cd", "Cd", "Cd", "Cd", "Cd", "S", "S", "S", "S", "S", "S", "Cd", "Cd", "Cd", "Cd", "Cd", "Cd", "S", "S", "S", "S", "S", "S", "Cd", "Cd", "Cd", "Cd", "Cd", "Cd", "S", "S", "S", "S", "S", "S", "Cd", "Cd", "Cd", "Cd", "Cd", "Cd", "S", "S", "S", "S", "S", "S", "Cd", "Cd", "Cd", "Cd", "Cd", "Cd", "S", "S", "S", "S", "S", "S", "S", "S", "Zr", "Zr", "Zr", "Zr", "Zr", "Zr", "Zr", "Zr", "Si", "Si", "Si", "Si", "Si", "Si", "Si", "Si", "Zr", "Zr", "Zr", "Zr", "Zr", "Zr", "Zr", "Zr", "Si", "Si", "Si", "Si", "Si", "Si", "Si", "Si", "Zr", "Zr", "Zr", "Zr", "Zr", "Zr", "Zr", "Zr", "Si", "Si", "Si", "Si", "Si", "Si", "Si", "Si", "Zr", "Zr", "Zr", "Zr"], "cartesian_positions_angstrom": [[-0.398, 2.558, -16.971], [-9.784, 1.537, -16.956], [-3.537, 1.521, -16.969], [-6.654, 2.541, -16.937], [-4.59, 4.129, -16.244], [-10.837, 4.166, -16.21], [-1.51, 7.161, -16.22], [-7.74, 7.194, -16.139], [-11.86, 0.524, -15.416], [-2.419, 3.531, -15.397], [-5.546, 0.512, -15.346], [-8.689, 3.506, -15.315], [-0.413, 5.225, -14.734], [-6.637, 5.171, -14.7], [-3.535, 6.033, -14.695], [-9.773, 6.183, -14.564], [-4.62, 2.695, -13.964], [-10.99, 2.672, -13.953], [-1.563, 1.37, -13.894], [-7.693, 1.387, -13.744], [-11.223, 5.031, -12.768], [-7.981, 5.82, -12.728], [-1.796, 6.155, -12.712], [-4.864, 5.006, -12.705], [-9.972, 0.83, -12.631], [-3.28, 1.939, -12.024], [-0.154, 2.337, -12.025], [-5.187, 0.295, -11.595], [-6.644, 3.223, -11.562], [-9.422, 3.643, -11.39], [-12.207, 7.108, -11.29], [-2.003, 4.044, -11.222], [-7.899, 0.511, -10.887], [-4.275, 7.215, -9.079], [-6.234, 3.611, -9.034], [-10.374, 3.573, -9.011], [-0.03, 7.169, -8.84], [-2.089, 3.666, -8.757], [-8.389, 7.206, -8.585], [-4.207, 2.347, -8.076], [-12.474, 2.404, -8.07], [-6.202, 5.962, -8.024], [-2.234, 6.102, -8.025], [-10.506, 5.898, -8.009], [-8.286, 2.498, -7.992], [-10.426, 6.019, -5.5], [-12.511, 2.408, -5.5], [-6.256, 6.019, -5.5], [-8.341, 2.408, -5.5], [-2.085, 6.019, -5.5], [-4.17, 2.408, -5.5], [-8.341, 0.0, -4.666], [-10.426, 3.612, -4.666], [-4.17, 0.0, -4.666], [-6.256, 3.612, -4.666], [0.0, 0.0, -4.666], [-2.085, 3.612, -4.666], [-8.341, 0.0, -2.112], [-10.426, 3.612, -2.112], [-4.17, 0.0, -2.112], [-6.256, 3.612, -2.112], [0.0, 0.0, -2.112], [-2.085, 3.612, -2.112], [-10.426, 6.019, -1.277], [-12.511, 2.408, -1.277], [-6.256, 6.019, -1.277], [-8.341, 2.408, -1.277], [-2.085, 6.019, -1.277], [-4.17, 2.408, -1.277], [-10.426, 6.019, 1.277], [-12.511, 2.408, 1.277], [-6.256, 6.019, 1.277], [-8.341, 2.408, 1.277], [-2.085, 6.019, 1.277], [-4.17, 2.408, 1.277], [-8.341, 0.0, 2.112], [-10.426, 3.612, 2.112], [-4.17, 0.0, 2.112], [-6.256, 3.612, 2.112], [0.0, 0.0, 2.112], [-2.085, 3.612, 2.112], [-8.341, 0.0, 4.666], [-10.426, 3.612, 4.666], [-4.17, 0.0, 4.666], [-6.256, 3.612, 4.666], [0.0, 0.0, 4.666], [-2.085, 3.612, 4.666], [-10.426, 6.019, 5.5], [-12.511, 2.408, 5.5], [-6.256, 6.019, 5.5], [-8.341, 2.408, 5.5], [-2.085, 6.019, 5.5], [-4.17, 2.408, 5.5], [-4.116, 2.489, 8.041], [-0.056, 2.5, 8.055], [-10.482, 5.984, 8.055], [-2.052, 6.058, 8.06], [-6.202, 5.934, 8.058], [-8.364, 2.334, 8.082], [-4.158, 0.049, 8.711], [-12.481, 0.11, 8.863], [-8.35, 7.123, 8.747], [-10.434, 3.553, 8.93], [-6.247, 3.53, 8.933], [-2.116, 3.71, 9.122], [-4.704, 0.969, 11.166], [-10.998, 1.009, 11.127], [-7.857, 6.247, 11.213], [-1.511, 6.168, 11.318], [-3.768, 4.298, 11.38], [-6.87, 2.99, 11.414], [-10.086, 4.304, 11.416], [-0.72, 2.966, 11.444], [-10.006, 6.602, 12.602], [-6.843, 0.707, 12.605], [-3.706, 6.556, 12.606], [-0.6, 0.715, 12.632], [-8.055, 4.163, 13.235], [-4.903, 3.152, 13.252], [-11.187, 3.137, 13.274], [-1.782, 4.154, 13.312], [-9.104, 1.567, 14.088], [-5.976, 5.724, 14.094], [-2.856, 1.553, 14.115], [-12.229, 5.734, 14.125], [-6.951, 2.178, 14.897], [-10.071, 5.126, 14.903], [-3.825, 5.123, 14.92], [-0.7, 2.165, 14.936], [-8.024, 6.755, 15.66], [-4.903, 0.536, 15.664], [-11.145, 0.543, 15.671], [-1.769, 6.755, 15.689], [-2.867, 3.114, 16.457], [-9.12, 3.12, 16.442], [-12.241, 4.178, 16.459], [-5.998, 4.178, 16.446], [-10.202, 5.756, 17.259], [-3.954, 5.754, 17.261], [-0.817, 1.539, 17.27], [-7.082, 1.54, 17.251], [-1.77, 5.155, 17.954], [-8.029, 5.157, 17.954], [-11.148, 2.14, 17.96], [-4.907, 2.136, 17.948], [-9.116, 0.554, 18.77], [-2.864, 0.552, 18.757], [-12.238, 6.741, 18.769], [-5.995, 6.74, 18.758], [-0.819, 3.134, 19.523], [-7.089, 3.126, 19.524], [-10.206, 4.162, 19.534], [-3.953, 4.159, 19.518], [-8.18, 5.749, 20.342], [-1.913, 5.749, 20.323], [-11.294, 1.544, 20.342], [-5.05, 1.54, 20.323], [-12.239, 5.159, 21.03], [-5.995, 5.144, 21.007], [-9.122, 2.145, 21.052], [-2.868, 2.144, 21.014], [-7.086, 0.568, 21.851], [-0.83, 0.566, 21.834], [-10.198, 6.742, 21.887], [-3.955, 6.724, 21.828]]}, "structure_relaxed_in_r2scan": {"lattice_angstrom": [[0.0, 7.223, 0.0], [-12.511, 0.0, 0.0], [-1.45, 1.628, 39.67]], "species": ["Zr", "Zr", "Zr", "Zr", "Si", "Si", "Si", "Si", "Si", "Si", "Si", "Si", "Zr", "Zr", "Zr", "Zr", "Zr", "Zr", "Zr", "Zr", "S", "S", "S", "S", "S", "S", "S", "Cd", "Cd", "Cd", "Cd", "Cd", "Cd", "S", "S", "S", "S", "S", "S", "Cd", "Cd", "Cd", "Cd", "Cd", "Cd", "S", "S", "S", "S", "S", "S", "Cd", "Cd", "Cd", "Cd", "Cd", "Cd", "S", "S", "S", "S", "S", "S", "Cd", "Cd", "Cd", "Cd", "Cd", "Cd", "S", "S", "S", "S", "S", "S", "Cd", "Cd", "Cd", "Cd", "Cd", "Cd", "S", "S", "S", "S", "S", "S", "Cd", "Cd", "Cd", "Cd", "Cd", "Cd", "S", "S", "S", "S", "S", "S", "Cd", "Cd", "Cd", "Cd", "Cd", "Cd", "S", "S", "S", "S", "S", "S", "S", "S", "Zr", "Zr", "Zr", "Zr", "Zr", "Zr", "Zr", "Zr", "Si", "Si", "Si", "Si", "Si", "Si", "Si", "Si", "Zr", "Zr", "Zr", "Zr", "Zr", "Zr", "Zr", "Zr", "Si", "Si", "Si", "Si", "Si", "Si", "Si", "Si", "Zr", "Zr", "Zr", "Zr", "Zr", "Zr", "Zr", "Zr", "Si", "Si", "Si", "Si", "Si", "Si", "Si", "Si", "Zr", "Zr", "Zr", "Zr"], "cartesian_positions_angstrom": [[-0.41, 2.531, -17.016], [-9.79, 1.518, -16.991], [-3.551, 1.52, -17.003], [-6.665, 2.506, -16.98], [-4.611, 4.114, -16.257], [-10.845, 4.15, -16.229], [-1.516, 7.152, -16.244], [-7.742, 7.158, -16.137], [-11.844, 0.51, -15.484], [-2.415, 3.525, -15.459], [-5.546, 0.5, -15.391], [-8.684, 3.49, -15.381], [-0.428, 5.207, -14.751], [-6.653, 5.115, -14.683], [-3.539, 6.041, -14.725], [-9.789, 6.179, -14.569], [-4.634, 2.672, -13.971], [-11.008, 2.641, -13.988], [-1.587, 1.378, -13.934], [-7.665, 1.404, -13.751], [-11.184, 4.973, -12.785], [-7.959, 5.849, -12.736], [-1.75, 6.162, -12.745], [-4.815, 5.035, -12.744], [-9.987, 0.801, -12.65], [-3.268, 1.926, -12.024], [-0.16, 2.318, -12.044], [-5.212, 0.315, -11.632], [-6.626, 3.221, -11.596], [-9.373, 3.57, -11.364], [-12.185, 7.102, -11.309], [-1.996, 4.034, -11.257], [-7.902, 0.597, -10.891], [-4.261, 7.228, -9.059], [-6.224, 3.63, -9.013], [-10.389, 3.586, -8.962], [-0.03, 7.186, -8.832], [-2.09, 3.679, -8.772], [-8.387, 7.222, -8.579], [-4.204, 2.359, -8.088], [-12.482, 2.419, -8.076], [-6.199, 5.983, -8.036], [-2.228, 6.109, -8.038], [-10.5, 5.921, -8.016], [-8.278, 2.515, -8.0], [-10.426, 6.019, -5.5], [-12.511, 2.408, -5.5], [-6.256, 6.019, -5.5], [-8.341, 2.408, -5.5], [-2.085, 6.019, -5.5], [-4.17, 2.408, -5.5], [-8.341, 0.0, -4.666], [-10.426, 3.612, -4.666], [-4.17, 0.0, -4.666], [-6.256, 3.612, -4.666], [0.0, 0.0, -4.666], [-2.085, 3.612, -4.666], [-8.341, 0.0, -2.112], [-10.426, 3.612, -2.112], [-4.17, 0.0, -2.112], [-6.256, 3.612, -2.112], [0.0, 0.0, -2.112], [-2.085, 3.612, -2.112], [-10.426, 6.019, -1.277], [-12.511, 2.408, -1.277], [-6.256, 6.019, -1.277], [-8.341, 2.408, -1.277], [-2.085, 6.019, -1.277], [-4.17, 2.408, -1.277], [-10.426, 6.019, 1.277], [-12.511, 2.408, 1.277], [-6.256, 6.019, 1.277], [-8.341, 2.408, 1.277], [-2.085, 6.019, 1.277], [-4.17, 2.408, 1.277], [-8.341, 0.0, 2.112], [-10.426, 3.612, 2.112], [-4.17, 0.0, 2.112], [-6.256, 3.612, 2.112], [0.0, 0.0, 2.112], [-2.085, 3.612, 2.112], [-8.341, 0.0, 4.666], [-10.426, 3.612, 4.666], [-4.17, 0.0, 4.666], [-6.256, 3.612, 4.666], [0.0, 0.0, 4.666], [-2.085, 3.612, 4.666], [-10.426, 6.019, 5.5], [-12.511, 2.408, 5.5], [-6.256, 6.019, 5.5], [-8.341, 2.408, 5.5], [-2.085, 6.019, 5.5], [-4.17, 2.408, 5.5], [-4.117, 2.47, 8.025], [-0.07, 2.48, 8.032], [-10.483, 5.959, 8.026], [-2.052, 6.037, 8.032], [-6.221, 5.923, 8.03], [-8.362, 2.337, 8.061], [-4.159, 0.016, 8.709], [-12.487, 0.083, 8.882], [-8.366, 7.127, 8.748], [-10.451, 3.532, 8.943], [-6.239, 3.525, 8.944], [-2.119, 3.698, 9.146], [-4.784, 0.857, 11.105], [-11.041, 0.905, 11.057], [-7.9, 6.311, 11.191], [-1.57, 6.248, 11.281], [-3.768, 4.266, 11.37], [-6.867, 3.014, 11.41], [-10.074, 4.275, 11.41], [-0.685, 3.012, 11.43], [-10.022, 6.591, 12.604], [-6.863, 0.74, 12.603], [-3.718, 6.541, 12.598], [-0.611, 0.757, 12.625], [-8.061, 4.165, 13.244], [-4.911, 3.182, 13.272], [-11.198, 3.177, 13.295], [-1.793, 4.153, 13.309], [-9.143, 1.566, 14.113], [-6.01, 5.741, 14.126], [-2.887, 1.552, 14.127], [-12.268, 5.75, 14.147], [-6.971, 2.189, 14.895], [-10.092, 5.133, 14.902], [-3.84, 5.13, 14.919], [-0.724, 2.176, 14.925], [-8.05, 6.76, 15.68], [-4.928, 0.553, 15.679], [-11.179, 0.553, 15.679], [-1.798, 6.761, 15.701], [-2.869, 3.123, 16.463], [-9.126, 3.132, 16.45], [-12.247, 4.185, 16.465], [-6.0, 4.183, 16.458], [-10.213, 5.774, 17.292], [-3.964, 5.772, 17.294], [-0.83, 1.536, 17.298], [-7.092, 1.54, 17.282], [-1.76, 5.157, 17.967], [-8.02, 5.156, 17.966], [-11.143, 2.148, 17.968], [-4.894, 2.15, 17.964], [-9.11, 0.558, 18.81], [-2.865, 0.559, 18.798], [-12.237, 6.752, 18.806], [-5.992, 6.757, 18.803], [-0.792, 3.138, 19.551], [-7.063, 3.138, 19.561], [-10.175, 4.162, 19.563], [-3.927, 4.164, 19.55], [-8.159, 5.757, 20.389], [-1.889, 5.756, 20.369], [-11.276, 1.546, 20.396], [-5.034, 1.55, 20.37], [-12.195, 5.149, 21.067], [-5.956, 5.144, 21.05], [-9.089, 2.153, 21.093], [-2.827, 2.161, 21.048], [-7.051, 0.562, 21.912], [-0.8, 0.564, 21.893], [-10.163, 6.764, 21.929], [-3.922, 6.752, 21.883]]}}], "notes_on_the_results": {"notes": ["in cells 1 and 2 the two interfaces together are rich in the semiconductor's anions, as the search could choose among a face's endings and add atoms; a real contact with fewer to draw on could have another barrier", "at electron barriers under 0.18 eV the Fermi level is inside r²SCAN's own conduction band, whose electrons may hold the barrier up", "a negative interface energy may mean that the two crystals gain by reacting, or may come from where a free chemical potential was put in its range. The barrier is that of the arrangements found, and another search could give a different one", "the search could add or remove atoms at the chemical potentials given, as if from a reservoir, and the interface energy includes what that gained; had the two crystals been their only source, with pure elements left over, the same cells would give 0.97 J/m², or less if those elements reacted in turn", "the calculated gap is 0.2 to 0.4 eV narrower than the measured one"]}, "run_times": ["structure search with the learned potential PET-MAD, 3 runs (114 to 165 atoms): 557 to 716 s each on 16 vCPUs (AMD EPYC, Intel Xeon).", "r²SCAN relaxation in our DFT code, 2 runs (150 to 165 atoms): 180 to 332 s each on 16 vCPUs (AMD EPYC, Intel Xeon).", "r²SCAN single point in our DFT code (150 atoms): 1,048 s on 16 vCPUs (AMD EPYC).", "r²SCAN single point in our DFT code (165 atoms): 206 s on 16 vCPUs (AMD EPYC)."]}